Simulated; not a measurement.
{"formula": "C26H20B2Cl2N4O4", "space_group": "P-1", "property": "Bader charges", "method": {"name": "r²SCAN+rVV10, with Bader's analysis of the density", "program": "our DFT code", "known_error": "In our tests on over 100 crystals, our DFT code's and VASP's mean charges of an element differed by 0.01 e in the median, and by about 0.3 e at most, in perchlorates, where our DFT code's match a calculation with all the electrons."}, "notes": ["Sites are numbered by element in the order of the structure's list, and are given only where an element's atoms differ by 0.05 e or more.", "A Bader charge is not an oxidation state: in a salt it's usually smaller, and in an alloy it also counts how the atoms share the space.", "Our own script averages the atoms' charges, and gives any maximum of the density on a bond between two like atoms of a non-metal or metalloid to those atoms."], "caution": "The crystal's structure or ground state is in some doubt; see the notes after the results.", "values": {"mean_charges_e": {"C": 0.12, "H": 0.19, "B": 2.31, "O": -1.45, "N": -1.28, "Cl": -0.28}, "charges_of_unlike_sites_e": {"C1": 0.01, "C2": 0.01, "C3": 1.14, "C4": 0.6, "C5": -0.01, "C6": -0.04, "C7": 0.0, "C8": 0.59, "C9": -0.02, "C10": -0.62, "C11": -0.04, "C12": -0.01, "C13": -0.02, "H1": 0.08, "H2": 0.07, "H3": 0.09, "H4": 0.07, "H5": 0.11, "H6": 0.62, "H7": 0.08, "H8": 0.62, "H9": 0.09, "H10": 0.05}, "mean_basin_volumes_Å3": {"C": 10.4, "H": 5.4, "B": 2.0, "O": 18.9, "N": 14.6, "Cl": 30.4}}, "structure": {"cell": {"a": 6.608, "b": 9.403, "c": 10.296, "alpha": 111.38, "beta": 92.48, "gamma": 98.26}, "sites": [["C", "2i", 0.0163, 0.1978, 0.1339], ["C", "2i", 0.0407, 0.7252, 0.734], ["C", "2i", 0.0794, 0.0272, 0.5579], ["C", "2i", 0.0875, 0.7752, 0.3229], ["C", "2i", 0.1025, 0.6412, 0.204], ["C", "2i", 0.1263, 0.8399, 0.9816], ["C", "2i", 0.2344, 0.6853, 0.7147], ["C", "2i", 0.2492, 0.8316, 0.4387], ["C", "2i", 0.2701, 0.5703, 0.1981], ["C", "2i", 0.3237, 0.8026, 0.9678], ["C", "2i", 0.3737, 0.7247, 0.8323], ["C", "2i", 0.4199, 0.7537, 0.4286], ["C", "2i", 0.4302, 0.6279, 0.311], ["H", "2i", 0.021, 0.4005, 0.8806], ["H", "2i", 0.0821, 0.8996, 0.0852], ["H", "2i", 0.1683, 0.1682, 0.121], ["H", "2i", 0.2745, 0.6255, 0.6102], ["H", "2i", 0.2841, 0.4691, 0.1067], ["H", "2i", 0.2569, 0.1954, 0.8297], ["H", "2i", 0.4374, 0.4298, 0.6983], ["H", "2i", 0.4468, 0.019, 0.7003], ["H", "2i", 0.4611, 0.2022, 0.484], ["H", "2i", 0.5263, 0.6958, 0.8178], ["B", "2i", 0.4824, 0.8473, 0.0998], ["O", "2i", 0.3483, 0.2234, 0.9163], ["O", "2i", 0.4421, 0.9528, 0.2236], ["N", "2i", 0.072, 0.1521, 0.6733], ["N", "2i", 0.2415, 0.9552, 0.5532], ["Cl", "2i", 0.1384, 0.3248, 0.4119]], "relaxed_in": "r²SCAN+rVV10", "starting_structure": "a measured one from the Crystallography Open Database"}, "ground_state": {"method": "r²SCAN+rVV10", "program": "our DFT code", "energy_above_hull_meV_per_atom": 270, "magnetic_order": "none"}, "notes_on_the_results": {"notes": ["The remaining notes are on the crystal's structure and ground state.", "Its volume ends 7% smaller than in the measured structure from which it began. The calculation leaves out thermal and zero-point expansion.", "In our tests on crystals of molecules, so narrow a gap in r²SCAN+rVV10 was typically 25 to 40% narrower than HSE06's, which may itself be too narrow."]}, "run_times": {"this_property": ["Our DFT code, r²SCAN+rVV10 single point with Bader charges (58 atoms, 80 k-points): 56 s on 16 vCPUs (Intel Xeon)."]}}